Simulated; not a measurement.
{"formula": "Ca5N2S2", "space_group": "C2/m", "property": "band gap under pressure", "method": {"name": "r²SCAN, from cells of slightly less and more volume with the shape and atoms relaxed, at 0 K", "program": "dft", "known_error": "In our tests of r²SCAN on nine mostly stiff crystals without moments, the gap's dE/d ln V was on average 1.0 eV from the measured one and its dE/dP 7 meV per GPa, though a soft crystal's error per GPa can be many times that."}, "notes": ["The remaining notes are on the crystal's structure and ground state.", "The gap in r²SCAN is typically 20 to 30% too narrow, by our tests."], "values": {"gap_slope_with_pressure_meV_per_GPa": 28.8, "gap_slope_with_log_volume_eV": -1.84, "least_direct_gap_slope_with_log_volume_eV": -2.41, "hydrostatic_bulk_modulus_GPa": 63.7}, "structure": {"cell": {"a": 13.064, "b": 4.607, "c": 7.53, "beta": 124.93}, "sites": [["Ca", "2a", 0, 0, 0], ["Ca", "4i", 0.1191, 0, 0.7338], ["Ca", "4i", 0.3518, 0, 0.6208], ["N", "4i", 0.1126, 0, 0.4173], ["S", "4i", 0.3768, 0, 0.0327]], "relaxed_in": "r²SCAN", "starting_structure": "a calculated one from the Alexandria database"}, "ground_state": {"method": "r²SCAN", "program": "dft", "energy_above_hull_meV_per_atom": 63, "band_gap_eV": 1.85, "magnetic_order": "none"}, "notes_on_the_results": {"notes": ["With 2% less and more volume (steps of 0.02 in ln V), and the shape and atoms relaxed, the pressure changes by +1.33 and −1.22 GPa, which is a bulk modulus of 63.7 GPa. Each 1% of volume changes a by 0.36%, b by 0.11% and c by 0.54%, and the angles too.", "The r²SCAN gap changes by +36 meV when squeezed and by −38 meV when stretched, so dE/d ln V is −1.84 eV and dE/dP is 28.8 meV per GPa.", "The least direct gap changes by +48 meV when squeezed and by −49 meV when stretched, so its dE/d ln V is −2.41 eV and its dE/dP is 37.8 meV per GPa."]}, "run_times": {"this_property": ["r²SCAN relaxation in a fixed cell, 7 runs (9 atoms, 192 k-points): from 7 s (1 step) to 12 s (4 steps) on 16 vCPUs, summing to 66 s.", "r²SCAN single point with band energies, 3 runs (9 atoms, 45 k-points, bands at 62 k-points): 9 to 10 s each on 4 vCPUs (AMD EPYC), summing to 29 s.", "Together these used 20 vCPU-minutes."]}}